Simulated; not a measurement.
{"formula": "Ba3Sc2O5Se", "space_group": "P4/mmm", "property": "electronic permittivity and Born charges", "method": {"name": "HSE06 perturbation theory, with the ions held, on the structure from r²SCAN", "program": "dft", "known_error": "In our tests of HSE06 on 19 crystals without moments, the electronic permittivity was typically 2% from the measured one, and at worst 35% too low."}, "notes": ["Those differ slightly, which adds to the error of any difference between the runs, and can by itself fail a check.", "The indices and the reflectance, at normal incidence, hold well below the gap and above the vibrations, and the polarisability is by Clausius and Mossotti's relation. A single permittivity is a mean over directions, and the single index and the reflectance follow from the mean electronic permittivity. The principal indices are listed lowest first, and the birefringence is their spread.", "Tensors have x along a and y in the plane of a and b, and a Born tensor is that of the atom at its site's listed position, with a row for each direction of the field. An element's sites are numbered in the structure's order.", "The structure's stability wasn't tested in HSE06.", "The remaining notes are on the crystal's structure and ground state.", "The gap in r²SCAN is typically 20 to 30% too narrow, by our tests."], "caution": "Some of these results are doubtful; see the notes after them.", "structure": {"cell": {"a": 4.169, "c": 11.54}, "sites": [["Ba", "1a", 0, 0, 0], ["Ba", "2g", 0, 0, 0.3431], ["Sc", "2h", 0.5, 0.5, 0.1713], ["O", "1c", 0.5, 0.5, 0], ["O", "4i", 0, 0.5, 0.195], ["Se", "1d", 0.5, 0.5, 0.5]], "relaxed_in": "r²SCAN", "starting_structure": "a calculated one, made by putting other elements into a structure from the Materials Project or the Crystallography Open Database and relaxing it with the learned potential PET-OMat"}, "values": {"electronic_permittivity": 4.39, "refractive_index": 2.1, "principal_refractive_indices": [2.09, 2.09, 2.108], "birefringence": 0.019, "reflectance_below_the_gap": 0.125, "electronic_polarisability_Å3_per_formula_unit": 25.4, "electronic_permittivity_tensor": [[4.37, 0, 0], [0, 4.37, 0], [0, 0, 4.45]], "born_charges_e": [{"site": "Ba1", "mean": 2.8, "tensor": [[2.69, 0, 0], [0, 2.69, 0], [0, 0, 3.04]]}, {"site": "Ba2", "mean": 2.56, "tensor": [[2.51, 0, 0], [0, 2.51, 0], [0, 0, 2.66]]}, {"site": "Sc", "mean": 3.97, "tensor": [[4.06, 0, 0], [0, 4.06, 0], [0, 0, 3.79]]}, {"site": "O1", "mean": -2.64, "tensor": [[-1.85, 0, 0], [0, -1.85, 0], [0, 0, -4.2]]}, {"site": "O2", "mean": -2.73, "tensor": [[-3.5, 0, 0], [0, -2.32, 0], [0, 0, -2.36]]}, {"site": "Se", "mean": -2.33, "tensor": [[-2.34, 0, 0], [0, -2.34, 0], [0, 0, -2.3]]}]}, "ground_state": {"method": "r²SCAN", "program": "dft", "energy_above_hull_meV_per_atom": 0, "magnetic_order": "none"}, "notes_on_the_results": {"notes": ["The field's k-mesh was a little too coarse. So HSE06's response is corrected by two thirds of the change that r²SCAN shows from that mesh to a converged one, since HSE06's electronic permittivity changed by about that share in our tests. Uncorrected, the mean electronic permittivity is 4.34."]}, "run_times": {"this_property": ["HSE06 single point (11 atoms, 16 k-points): 9 s on 16 vCPUs (AMD EPYC).", "HSE06 DFPT permittivity and Born charges with their ground state (11 atoms, 16 k-points): 2.6 min on 16 vCPUs (AMD EPYC).", "r²SCAN DFPT permittivity and Born charges with their ground state (11 atoms, 16 k-points): 54 s on 4 vCPUs (AMD EPYC).", "r²SCAN DFPT permittivity and Born charges with their ground state (11 atoms, 50 k-points, further k-points of its own for the field's response): 20 s on 4 vCPUs (AMD EPYC 9R05).", "Together these used 50 vCPU-minutes."]}}